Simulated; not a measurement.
{"material": "amorphous SiO₂/largely crystalline HfO₂ with an oxide layer of 75% Ho and 25% Ti", "family": "dipole layers between amorphous silica and largely crystalline hafnia", "design": {"dopant": "Ti", "codopant": "Ho", "share": 75}, "added_cations_1e14_per_cm2": {"Ho": 5.44, "Ti": 1.81}, "method": "Learned potentials made this structure. NEP89 quenched the two films, and PET-MAD relaxed them, and then, with every mass set to 25 u, melted the middle of the stack at 5000 K, held it at 3200 K for 4.5 ps, cooled it to 1400 K in 9 ps and then to 100 K, and relaxed it. r²SCAN in our DFT code at 500 eV (PAW, Γ point, dipole correction) then relaxed it for up to 12 steps, towards 0.12 eV/Å. Atoms tagged 0 stayed where the potentials put them, and those tagged 2 moved as one body. The undoped stacks' and crystalline oxides' values were calculated beforehand in our DFT code, with the same PAW files. A threshold shift is the vacuum step of a blank, which is the same stack with a layer of HfO₂, less this stack's. The learned potential is poor for open 4f shells, so it melted Y in place of Ho, and only the DFT relaxation tells the two apart. There Ho is trivalent, with its 4f electrons held in the core, so their levels are left out of the gap.", "check_against_measurements": "This method missed its check: for six elements, differences between mean shifts were 0.32 V off, where 0.25 was allowed and predicting no change gives 0.44. That supports a large change's direction, and not its size. The other quantities are unchecked. No measured shift was compared for Ho. Measured with Ti alone, in other stacks: about +0.25 V for 1 nm of its oxide (Maeng et al., Applied Physics Letters 96, 082905, 2010).", "limits": "There is no silicon channel, gate metal or fixed charge, and the layer was put at the interface by hand. The potentials have no explicit long-range electrostatics. PET-MAD's energies favour large dipoles more than r²SCAN's do, so it probably exaggerates differences between layers. The slab's free faces can set its gap. The melt's height is fixed by an assumed volume for each oxide, which the added thickness mostly repeats.", "note": "This is one small glass. Its step scatters from glass to glass by 0.6 to 1.2 V, depending on the layer, so only the mean of many is a prediction. A state's shares are as our DFT code divides it among the atoms, and another division would give other shares.", "caution": "Some of these results are doubtful; see the notes after them.", "zero_of_the_shifts": "The blank only adds HfO₂ to HfO₂, which should shift nothing, yet its vacuum step lies 0.26 ± 0.05 V from that of the stack with no layer, for an unknown cause. So the zero of these shifts is unsure by about that much, and those from the blank were mostly more negative than the measured ones. This layer's mean shift is negative from the blank and positive from the stack with no layer, so the calculation doesn't show which way it moves a threshold.", "threshold_shift_of_all_cells_V": {"mean": -0.199, "standard_error": 0.074, "cells": 127, "mean_from_the_stack_with_no_layer": 0.061}, "r2SCAN": {"vacuum_step_hafnia_less_silica_eV": -1.505, "slab_gap_eV": 3.365, "highest_filled_state_shares": {"O": 0.95, "Si": 0.0, "Hf": 0.04, "Ti": 0.0, "Ho": 0.0}, "lowest_empty_state_shares": {"O": 0.2, "Si": 0.0, "Hf": 0.02, "Ti": 0.78, "Ho": 0.01}, "threshold_shift_V": -0.155, "largest_force_left_eV_per_angstrom": 0.663, "dopants": {"Ho": {"effective_coordination_number": 5.05, "oxygen_bond_angstrom": 2.236, "share_of_its_oxygens_on_Si": 0.56, "share_of_its_oxygens_on_Hf": 0.52}, "Ti": {"effective_coordination_number": 3.84, "oxygen_bond_angstrom": 1.869, "share_of_its_oxygens_on_Si": 0.29, "share_of_its_oxygens_on_Hf": 0.43}}, "Si_O_Si_bridges": 40, "oxygens_on_one_Si": 16, "O_O_bonds": 0}, "structure_from_the_learned_potentials": {"cell_angstrom": [10.5, 10.5, 29.0], "elements": "O O O O O O Si O O O O Si O Si O O O O O O Si Si O O O Si O O Si Si O O Si O O O Si Si O O O Si O Si O Si O O O O O Si Si Si O O Si Si O Si O Si O Si O O O Si O O O Si O Hf Hf O O Hf O Hf Hf O O Hf O O Hf O O O O O Hf Hf Hf O O O O O O Hf O Hf O O O Hf O Hf O Hf Hf Hf O O Hf O O O O O O Hf O O O O O O O O Hf O O O Hf Hf O O Hf Hf O O O Ti O O Ho O O O O O Ho O O Ho Ho Ti Ho Ho O O O", "tags": "011100101001001010101011100101000010110010110100011001110010010011011101122211221122222221111111222122221222111221111121211112221121122121222111111111111111111111111", "positions_angstrom": [[5.513, 0.102, 5.576], [10.101, 0.719, 10.071], [9.488, 3.68, 12.424], [6.387, 7.116, 10.295], [1.048, 9.253, 6.339], [4.401, 6.578, 8.464], [4.299, 3.382, 9.745], [0.268, 1.223, 5.535], [5.479, 0.47, 12.406], [9.171, 1.807, 7.521], [7.974, 6.078, 5.406], [2.56, 6.227, 14.372], [6.774, 4.021, 6.385], [9.333, 6.546, 8.148], [8.507, 2.35, 15.813], [2.059, 8.61, 8.653], [8.4, 7.184, 12.182], [5.366, 3.629, 8.466], [9.099, 6.562, 9.795], [2.837, 3.448, 9.026], [5.124, 7.678, 9.416], [8.251, 4.642, 6.185], [4.051, 4.178, 11.208], [7.943, 0.509, 18.048], [4.5, 2.668, 13.381], [6.03, 10.327, 8.59], [4.247, 4.987, 6.422], [6.542, 0.133, 10.075], [10.263, 1.562, 8.673], [2.355, 8.62, 10.265], [8.074, 7.434, 7.594], [4.642, 2.486, 6.167], [9.298, 1.867, 5.901], [9.106, 3.44, 5.463], [0.466, 0.556, 12.661], [2.879, 0.58, 6.075], [6.049, 1.276, 11.113], [7.896, 3.645, 12.117], [4.71, 0.629, 8.049], [7.489, 8.835, 5.48], [0.991, 5.952, 13.939], [4.408, 0.924, 6.459], [1.431, 7.717, 11.219], [0.912, 0.724, 11.099], [7.22, 0.104, 7.536], [3.544, 3.876, 12.774], [5.75, 8.758, 8.353], [9.016, 5.047, 7.574], [2.831, 7.26, 6.519], [1.236, 4.85, 10.619], [2.072, 10.146, 10.765], [1.318, 0.357, 6.455], [1.547, 7.996, 7.246], [1.458, 3.458, 9.917], [2.072, 3.363, 13.175], [7.523, 4.907, 11.146], [7.268, 7.373, 6.16], [4.265, 6.544, 6.842], [4.821, 1.987, 10.372], [5.257, 3.793, 6.854], [1.049, 0.831, 7.992], [7.008, 7.047, 16.588], [5.643, 7.14, 6.2], [7.098, 10.354, 5.924], [7.293, 2.275, 11.433], [3.978, 8.306, 10.384], [0.276, 7.023, 7.528], [4.724, 1.084, 13.733], [3.651, 5.322, 13.549], [0.172, 3.093, 9.014], [8.124, 0.929, 5.263], [7.767, 6.485, 10.85], [7.602, 8.249, 17.509], [0.491, 2.013, 23.307], [0.492, 7.268, 23.305], [5.744, 3.166, 23.728], [9.359, 2.275, 19.893], [3.935, 0.744, 19.547], [9.245, 8.417, 23.73], [9.242, 9.853, 22.201], [9.576, 3.717, 18.272], [0.907, 4.552, 18.925], [2.236, 8.415, 23.731], [7.491, 7.269, 23.31], [7.491, 0.764, 21.72], [3.991, 0.763, 21.718], [2.242, 4.602, 22.208], [5.742, 8.417, 23.737], [9.242, 5.975, 23.678], [3.675, 0.071, 17.692], [0.494, 0.872, 15.396], [0.629, 7.298, 17.684], [1.846, 0.966, 16.956], [10.264, 6.413, 16.063], [7.423, 1.581, 19.662], [8.898, 7.457, 19.858], [7.495, 3.49, 21.913], [3.991, 6.015, 21.723], [0.494, 6.006, 21.725], [7.556, 3.466, 18.607], [0.493, 3.48, 21.916], [3.991, 7.266, 23.309], [5.738, 0.726, 23.675], [2.24, 9.85, 22.2], [2.217, 1.756, 19.2], [0.491, 8.73, 21.907], [2.244, 5.973, 23.679], [5.743, 4.606, 22.204], [5.986, 10.188, 20.01], [2.093, 8.649, 18.318], [5.416, 2.108, 19.368], [5.741, 9.854, 22.206], [9.245, 4.604, 22.207], [7.58, 8.982, 19.327], [5.719, 4.981, 20.066], [9.153, 5.734, 17.916], [4.259, 6.606, 19.54], [6.169, 7.495, 19.772], [2.239, 3.162, 23.736], [0.184, 4.413, 16.332], [3.992, 3.488, 21.919], [2.488, 5.868, 15.97], [2.16, 7.087, 19.744], [2.097, 4.405, 17.239], [3.623, 5.04, 18.455], [9.24, 0.723, 23.674], [3.992, 8.737, 21.92], [0.491, 0.756, 21.722], [5.816, 3.646, 15.99], [9.148, 10.117, 20.139], [7.49, 6.016, 21.726], [9.226, 4.859, 20.16], [0.329, 0.929, 19.625], [9.242, 3.165, 23.733], [5.74, 5.975, 23.678], [3.953, 7.905, 17.963], [7.492, 2.019, 23.303], [0.14, 6.375, 19.539], [7.491, 8.737, 21.919], [2.24, 0.721, 23.672], [3.99, 2.015, 23.304], [7.514, 5.884, 19.49], [8.486, 10.144, 15.3], [2.368, 9.824, 20.075], [2.776, 2.714, 16.588], [6.811, 2.695, 15.001], [6.404, 5.93, 17.599], [1.597, 2.177, 10.929], [0.195, 6.099, 11.853], [8.258, 6.542, 15.599], [7.162, 3.742, 13.556], [6.109, 7.81, 15.45], [2.089, 9.374, 16.273], [2.97, 7.808, 14.301], [8.146, 8.277, 14.184], [0.601, 10.13, 18.122], [3.526, 0.147, 14.292], [0.3, 2.557, 13.794], [4.235, 8.999, 15.869], [9.13, 0.754, 16.451], [1.359, 9.48, 14.186], [5.422, 3.844, 18.041], [0.072, 1.987, 17.703], [5.896, 1.062, 14.874], [10.225, 8.058, 14.74]]}, "structure_after_r2SCAN": {"cell_angstrom": [10.5, 10.5, 29.0], "elements": "O O O O O O Si O O O O Si O Si O O O O O O Si Si O O O Si O O Si Si O O Si O O O Si Si O O O Si O Si O Si O O O O O Si Si Si O O Si Si O Si O Si O Si O O O Si O O O Si O Hf Hf O O Hf O Hf Hf O O Hf O O Hf O O O O O Hf Hf Hf O O O O O O Hf O Hf O O O Hf O Hf O Hf Hf Hf O O Hf O O O O O O Hf O O O O O O O O Hf O O O Hf Hf O O Hf Hf O O O Ti O O Ho O O O O O Ho O O Ho Ho Ti Ho Ho O O O", "tags": "011100101001001010101011100101000010110010110100011001110010010011011101122211221122222221111111222122221222111221111121211112221121122121222111111111111111111111111", "positions_angstrom": [[5.513, 0.102, 5.576], [10.137, 0.708, 10.05], [9.736, 3.842, 12.108], [6.455, 7.14, 10.279], [1.048, 9.253, 6.339], [4.401, 6.578, 8.464], [4.314, 3.475, 9.702], [0.268, 1.223, 5.535], [5.725, 0.909, 12.454], [9.171, 1.807, 7.521], [7.974, 6.078, 5.406], [3.087, 6.836, 14.087], [6.774, 4.021, 6.385], [9.333, 6.546, 8.148], [9.223, 2.923, 15.961], [2.059, 8.61, 8.653], [8.577, 7.484, 12.082], [5.366, 3.629, 8.466], [9.144, 6.572, 9.788], [2.837, 3.448, 9.026], [5.169, 7.663, 9.417], [8.251, 4.642, 6.185], [4.225, 4.495, 10.983], [8.391, 0.952, 17.617], [4.718, 3.203, 13.255], [6.03, 10.327, 8.59], [4.247, 4.987, 6.422], [6.504, 0.204, 10.074], [10.263, 1.562, 8.673], [2.459, 8.749, 10.212], [8.074, 7.434, 7.594], [4.642, 2.486, 6.167], [9.298, 1.867, 5.901], [9.106, 3.44, 5.463], [0.575, 0.55, 12.502], [2.879, 0.58, 6.075], [6.143, 1.489, 11.002], [8.132, 3.662, 11.938], [4.71, 0.629, 8.049], [7.489, 8.835, 5.48], [1.442, 6.8, 13.773], [4.408, 0.924, 6.459], [1.491, 7.979, 11.222], [1.004, 0.761, 10.972], [7.22, 0.104, 7.536], [3.792, 4.38, 12.577], [5.75, 8.758, 8.353], [9.016, 5.047, 7.574], [2.831, 7.26, 6.519], [1.27, 5.057, 10.41], [2.259, 10.337, 10.579], [1.318, 0.357, 6.455], [1.547, 7.996, 7.246], [1.449, 3.586, 9.875], [2.255, 4.046, 12.933], [7.6, 5.089, 11.39], [7.268, 7.373, 6.16], [4.265, 6.544, 6.842], [4.787, 2.108, 10.415], [5.257, 3.793, 6.854], [1.049, 0.831, 7.992], [7.436, 7.56, 16.117], [5.643, 7.14, 6.2], [7.098, 10.354, 5.924], [7.429, 2.498, 11.003], [4.04, 8.345, 10.372], [0.276, 7.023, 7.528], [4.924, 1.651, 13.697], [4.026, 5.882, 13.151], [0.181, 3.089, 9.018], [8.124, 0.929, 5.263], [7.866, 6.62, 10.902], [8.173, 8.721, 17.007], [0.991, 2.588, 22.804], [0.992, 7.842, 22.802], [6.244, 3.741, 23.226], [9.911, 2.796, 19.259], [4.49, 1.289, 19.072], [9.745, 8.992, 23.227], [9.742, 10.428, 21.699], [10.027, 4.206, 17.653], [1.342, 5.107, 18.425], [2.737, 8.99, 23.229], [7.991, 7.844, 22.808], [7.991, 1.338, 21.218], [4.491, 1.338, 21.216], [2.742, 5.177, 21.706], [6.242, 8.992, 23.235], [9.742, 6.55, 23.176], [4.172, 0.635, 17.215], [0.921, 1.29, 14.979], [1.051, 7.854, 17.268], [2.478, 1.527, 16.334], [10.576, 6.98, 15.712], [7.96, 2.132, 19.186], [9.389, 7.978, 19.349], [7.995, 4.064, 21.411], [4.492, 6.59, 21.221], [0.995, 6.581, 21.223], [8.011, 4.058, 18.215], [0.993, 4.055, 21.414], [4.491, 7.84, 22.807], [6.239, 1.3, 23.173], [2.741, 10.425, 21.697], [2.852, 2.392, 18.845], [0.992, 9.305, 21.404], [2.744, 6.548, 23.177], [6.243, 5.181, 21.702], [6.468, 10.713, 19.538], [2.518, 9.188, 17.872], [5.936, 2.648, 18.884], [6.241, 10.429, 21.703], [9.745, 5.179, 21.705], [8.107, 9.514, 18.843], [6.191, 5.519, 19.582], [9.545, 6.236, 17.407], [4.74, 7.136, 19.047], [6.668, 8.028, 19.239], [2.74, 3.737, 23.234], [0.696, 5.038, 15.852], [4.492, 4.063, 21.416], [3.186, 6.346, 15.619], [2.644, 7.627, 19.284], [2.568, 4.881, 16.793], [4.073, 5.548, 18.042], [9.741, 1.298, 23.171], [4.493, 9.312, 21.418], [0.991, 1.331, 21.219], [6.585, 3.712, 15.705], [9.662, 10.678, 19.656], [7.991, 6.591, 21.223], [9.712, 5.398, 19.675], [0.981, 1.547, 19.112], [9.742, 3.74, 23.231], [6.24, 6.55, 23.175], [4.412, 8.508, 17.54], [7.992, 2.594, 22.8], [0.629, 6.881, 19.09], [7.991, 9.312, 21.416], [2.74, 1.295, 23.17], [4.491, 2.59, 22.802], [7.994, 6.387, 18.998], [8.699, 11.126, 14.862], [2.763, 10.432, 19.56], [3.44, 3.26, 16.134], [7.506, 2.454, 15.042], [6.784, 6.446, 17.086], [1.512, 2.34, 11.031], [0.385, 6.286, 11.817], [8.606, 7.021, 15.064], [7.663, 3.154, 13.39], [6.569, 8.445, 15.039], [2.562, 9.789, 15.904], [3.573, 8.381, 13.94], [8.491, 8.978, 13.887], [1.0, 10.77, 17.551], [3.554, 0.915, 14.187], [0.705, 2.72, 13.257], [4.75, 9.628, 15.541], [9.822, 1.197, 16.173], [1.776, 9.721, 13.893], [5.875, 4.369, 17.571], [0.906, 2.655, 17.214], [5.956, 1.236, 14.904], [10.447, 8.798, 14.631]]}, "notes_on_the_results": {"known_limit": "Where our DFT code holds a lanthanide's 4f shell in the core, it uses pslibrary's PAW files with an added f projector. That projector was set by agreement with VASP, so a repeat in VASP isn't wholly independent. "}, "run_times": ["melt and quench of 2 cells with the learned potential PET-MAD, 64 runs (165 atoms): 2,099 to 6,058 s each on 4 vCPUs (AMD EPYC, Intel Xeon).", "r²SCAN relaxation in our DFT code, 128 runs (165 atoms): 140 to 911 s each on 16 vCPUs (AMD EPYC, Intel Xeon).", "HSE06 single point in our DFT code, 4 runs (165 atoms): 481 to 736 s each on 16 vCPUs (AMD EPYC)."]}